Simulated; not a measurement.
{"formula": "CaMg2Al2N4", "space_group": "Cm", "property": "large polarons", "method": {"name": "r²SCAN, by Fröhlich's model and Feynman's solution of it, from the band masses, the Born charges and the vibrations at Γ", "program": "dft", "known_error": "In our tests on six simple semiconductors and halides, the electrons' coupling lay within 20% of the value that follows from measurements in five (listed by Devreese, arXiv:cond-mat/0004497) and was half of it in CuCl (whose measured phonon we took from memory), and holes, edges of d or f bands and compounds of Pb, Bi or Po weren't tested."}, "notes": ["Masses are in electron masses, at the polar phonons' energy from each band edge, and α is the Fröhlich coupling. The model leaves out short-range forces, which can trap a carrier whatever its α.", "Here k is in the reciprocal vectors of the cell that is given.", "The remaining notes are on the crystal's structure and ground state.", "The gap in r²SCAN is typically 20 to 30% too narrow, by our tests."], "caution": "The crystal's structure or ground state is in some doubt; see the notes after the results.", "values": {"electron_frohlich_coupling": 1.26, "electron_polaron_binding_meV": 79, "electron_polaron_mass_m_e": 0.41, "hole_frohlich_coupling": 2.48, "hole_polaron_binding_meV": 158, "hole_polaron_mass_m_e": 2.0, "mean_longitudinal_polar_phonon_meV": 62}, "structure": {"cell": {"a": 11.291, "b": 3.264, "c": 8.027, "beta": 133.36}, "sites": [["Ca", "2a", 0, 0, 0], ["Mg", "2a", 0.1978, 0, 0.8375], ["Mg", "2a", 0.6685, 0, 0.4817], ["Al", "2a", 0.412, 0, 0.6134], ["Al", "2a", 0.8458, 0, 0.2077], ["N", "2a", 0.2853, 0, 0.6865], ["N", "2a", 0.4304, 0, 0.1884], ["N", "2a", 0.6258, 0, 0.9077], ["N", "2a", 0.8577, 0, 0.4523]], "relaxed_in": "r²SCAN", "starting_structure": "a calculated one, made by putting other elements into a structure from the Materials Project or the Crystallography Open Database and relaxing it with the learned potential PET-OMat"}, "ground_state": {"method": "r²SCAN", "program": "dft", "energy_above_hull_meV_per_atom": 8, "magnetic_order": "none"}, "notes_on_the_results": {"notes": ["ε∞ is 4.76 and ε₀ is 15.0, and 1/ε∞ − 1/ε₀, as a mean over directions, is 0.142. The longitudinal polar modes that screen most lie between 20 and 103 meV. One mean stands for them only roughly.", "Electrons, at Γ: the conductivity mass is 0.32, and α uses ⟨√m⟩² = 0.32. Summed over the polar modes, α is 1.26, and with a mean phonon of 62 meV the length √(ħ/2mω) is 13.8 Å. The polaron is bound by 79.5 meV, and its mass is 0.41.", "Holes, at a point near k = (0, 0.14, 0): the conductivity mass is 1.2, and α uses ⟨√m⟩² = 1.2. Summed over the polar modes, α is 2.48, and with a mean phonon of 62 meV the length √(ħ/2mω) is 7.1 Å. The polaron is bound by 158 meV, and its mass is 2.0.", "The remaining notes are on the crystal's structure and ground state.", "The crystal lies 8 meV per atom above another structure of this formula, one from our own calculations in space group P4/m."]}, "run_times": {"this_property": ["r²SCAN DFPT Γ-point phonons, permittivity and Born charges with their ground state (9 atoms, 160 k-points, further k-points of its own for the field's response): 23 s on 16 vCPUs (AMD EPYC).", "r²SCAN single point with band energies, 3 runs (9 atoms, 81 k-points): from 7 s (bands at 1 k-point) to 15 s (bands at 197 k-points) on 4 vCPUs (AMD EPYC), summing to 33 s.", "Together these used 8.3 vCPU-minutes."]}}